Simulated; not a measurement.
{"formula": "GaTeSe2", "space_group": "P1", "property": "Bader charges", "method": {"name": "r²SCAN+rVV10, with Bader's analysis of the density", "program": "our DFT code", "known_error": "In our tests on over 100 crystals, our DFT code's and VASP's mean charges of an element differed by 0.01 e in the median, and by about 0.3 e at most, in perchlorates, where our DFT code's match a calculation with all the electrons."}, "notes": ["Sites are numbered by element in the order of the structure's list, and are given only where an element's atoms differ by 0.05 e or more.", "A Bader charge is not an oxidation state: in a salt it's usually smaller, and in an alloy it also counts how the atoms share the space.", "Our own script averages the atoms' charges, and gives any maximum of the density on a bond between two like atoms of a non-metal or metalloid to those atoms.", "The values leave out spin–orbit coupling.", "The remaining notes are on the crystal's structure and ground state.", "Without spin–orbit coupling, a narrow gap in r²SCAN+rVV10 of a compound of Sb, Te, Hg or Tl can be too wide as well as too narrow."], "caution": "The crystal's structure or ground state is in some doubt; see the notes after the results.", "structure": {"cell": {"a": 3.875, "b": 6.828, "c": 9.402, "alpha": 104.72, "beta": 98.47, "gamma": 87.85}, "sites": [["Ga", "1a", 0, 0, 0], ["Ga", "1a", 0.3624, 0.5276, 0.7154], ["Te", "1a", 0.5594, 0.1514, 0.6546], ["Te", "1a", 0.6059, 0.2848, 0.3668], ["Se", "1a", 0.1265, 0.985, 0.2557], ["Se", "1a", 0.1789, 0.5933, 0.4781], ["Se", "1a", 0.4707, 0.185, 0.9484], ["Se", "1a", 0.9211, 0.6428, 0.8794]], "relaxed_in": "r²SCAN+rVV10", "starting_structure": "a calculated one from the Alexandria database"}, "values": {"mean_charges_e": {"Ga": 1.01, "Te": 0.23, "Se": -0.62}, "charges_of_unlike_sites_e": {"Ga1": 1.04, "Ga2": 0.97, "Te1": -0.07, "Te2": 0.53, "Se1": -0.54, "Se2": -0.54, "Se3": -0.64, "Se4": -0.74}, "mean_basin_volumes_Å3": {"Ga": 14.9, "Te": 33.0, "Se": 33.7}}, "ground_state": {"method": "r²SCAN+rVV10", "program": "our DFT code", "energy_above_hull_meV_per_atom": 98, "magnetic_order": "none"}, "notes_on_the_results": {"notes": ["The basins leave out 3% of the cell, where the density is under 0.001 electrons per bohr³.", "The remaining notes are on the crystal's structure and ground state.", "The crystal's relaxation moved far from the starting structure."]}, "run_times": {"this_property": ["Our DFT code, r²SCAN+rVV10 single point with Bader charges (8 atoms, 192 k-points): 33 s on 16 vCPUs (Intel Xeon)."]}}